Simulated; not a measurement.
{"formula": "Gd5Fe2B6", "space_group": "R-3m", "property": "surface energy and work function", "of": {"face": "(0 1 -1 2)", "terminations": ["half a plane of Fe, with Gd at 0.32 Å beneath it as cut", "half a plane of Fe, with 2 B at 0.41 Å beneath it as cut"]}, "method": {"name": "r²SCAN on a slab", "program": "dft", "known_error": "In our r²SCAN tests on four faces of Fe and Ni, work functions were 0.25 to 1.0 eV too low, and Fe's mean surface energy matched measurement; other magnets' are untested."}, "notes": ["The slab was started in the crystal's magnetic order, and no other was tried at the face.", "The surface stress is rough: in our test on one face of a metal, it went from 0.8 to 1.9 N/m with the mesh and the thickness.", "The moments are sizes, for each element's outermost atoms, however deep those lie. Each is within a sphere whose radius is about 0.4 of its atom's shortest bond, so a change in that bond at the face changes the value by that alone.", "The cut leaves half of one plane on each side, and a face that ends in a whole plane can have very different values.", "The cut breaks 17.2 Gd–Gd (3.13 to 3.71 Å), 12.9 Gd–B (2.70 Å), 12.9 Gd–Fe (2.87 to 3.25 Å), 6.4 Fe–B (2.13 Å) and 4.3 B–B (1.81 Å) bonds per nm², for the two new faces together.", "The slab's two sides differ, so its energy and stress are their means, and any pair of numbers is in the order of the terminations.", "The slab is bare and stoichiometric. A learned potential (PET-OMat, with Tb for Gd) chose its cut and starting positions, from which r²SCAN relaxed it, with its middle held. A reconstruction may have been missed, and no other thickness was tried.", "The remaining notes are on the crystal's structure and ground state.", "r²SCAN can give a metal moments that are too large, or that the real one lacks, and can choose the wrong order."], "structure": {"cell": {"a": 5.421, "c": 23.984}, "sites": [["Gd", "3a", 0, 0, 0], ["Gd", "6c", 0, 0, 0.2501], ["Gd", "6c", 0, 0, 0.4165], ["Fe", "6c", 0, 0, 0.1196], ["B", "18g", 0.333, 0, 0.5]], "relaxed_in": "r²SCAN", "starting_structure": "a calculated one from the Open Quantum Materials Database", "slab": {"atoms": 78, "thickness_A": 13.1, "surface_cell": {"a": 8.59, "b": 10.84, "gamma": 90.0}}}, "values": {"mean_surface_energy_J_per_m2": 1.65, "work_function_eV": [2.76, 3.26], "mean_tensile_surface_stress_averaged_over_directions_N_per_m": 1.3, "outer_atoms_move_out_from_slab_middle_A": [{"Fe": -0.03}, {"Fe": -0.1}], "moment_within_spheres_of_topmost_atoms_μB": [{"Fe": 2.79, "Gd": 7.08}, {"Fe": 2.56, "Gd": 7.1}], "their_moment_within_spheres_in_the_crystal_μB": [{"Fe": 1.71, "Gd": 7.15}, {"Fe": 1.71, "Gd": 7.15}]}, "ground_state": {"method": "r²SCAN", "program": "dft", "energy_above_hull_meV_per_atom": 0, "magnetic_order": "ferrimagnetic"}, "notes_on_the_results": {"notes": ["Another cut of this face gives 1.62 J/m², as the mean of its two sides."]}, "run_times": {"this_property": ["The learned potential PET-OMat, first guess at the structure, which DFT may not use (13 atoms): 9 s on 4 vCPUs (AMD EPYC).", "The learned potential PET-OMat, screening and relaxations of candidate slabs, 3 runs (at most 96 atoms): from 78 s (1 face) to 5.8 min (14 faces) on 16 vCPUs (AMD EPYC), summing to 8.5 min.", "r²SCAN relaxation in a fixed cell, 5 runs (spin-polarised, cell with vacuum): from 88 s (26 atoms, 49 k-points, 5 steps) to 14 min (78 atoms, 20 k-points, 7 steps) on 16 vCPUs, summing to 38 min.", "r²SCAN relaxation in a fixed cell (78 atoms, 20 k-points, spin-polarised, cell with vacuum, 11 steps): 30 min on 32 vCPUs (Intel Xeon).", "r²SCAN single point, 12 runs (spin-polarised): from 64 s (13 atoms, 900 k-points) to 26 min (78 atoms, 35 k-points, cell with vacuum) on 16 vCPUs, summing to 1.7 h.", "Together these used 55 vCPU-hours.", "These runs were for 6 cuts of its faces together."]}}